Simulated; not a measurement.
{"formula": "Lu2Cu2O5", "space_group": "Pna2_1", "property": "spontaneous polarisation and its reversal", "method": {"name": "r²SCAN, by the Berry phase along a path from a relaxed non-polar structure, at 0 K", "program": "The DFT code, with our own scripts for that structure, the path, the branch and the barrier", "known_error": "In our tests on 22 ferroelectric phases, the polarisation at 0 K was typically 28% from the one measured at finite temperature and usually too high, by half or more in all five with barriers under 5 meV per atom. At worst it was 6.6 times the measured one in SrBi₂Ta₂O₉ and 3.5 times in Sn₂P₂S₆, or 1.9 and 2.3 times other published values, which we took up only after seeing those misses. No measurement tests the barrier or the field."}, "notes": ["The polarisation is the change from the reference, a non-polar structure halfway to the reversed crystal, on the one branch that the Berry phase follows over 7 points of a path from there to the crystal, which are interpolated and not relaxed. It is the charge that this route carries, and one that moves other atoms, or turns whole molecules, can give another size or the opposite sign.", "The reference was relaxed with its symmetry held, and is given with its own axes, origin and order of sites.", "The reference is the top of the path. Another route could be easier.", "The remaining notes are on the crystal's structure and ground state.", "r²SCAN can choose the wrong magnetic order, or give one to a crystal that really has none."], "caution": "The crystal's structure or ground state is in some doubt; see the notes after the results.", "values": {"spontaneous_polarisation_μC_per_cm2": 0.3, "switching_barrier_upper_bound_meV_per_atom": 17.4, "polar_well_depth_upper_bound_meV_per_atom": 17.4, "ideal_switching_field_upper_bound_MV_per_cm": null, "its_components_along_the_axes_μC_per_cm2": {"c": -0.3}, "quanta_between_branches_μC_per_cm2": {"c": 44.0}, "shifts_along_the_polarisation_Å": {"Lu1": 0.0, "Lu2": 0.0, "Cu1": -0.02, "Cu2": 0.02, "O1": 0.0, "O2": -0.01, "O3": 0.0, "O4": -0.01, "O5": 0.01}, "reference_band_gap_eV": 0.39, "reference_energy_above_the_crystal_meV_per_atom": 17.4, "reference_structure": {"space_group": "P2/c", "cell": {"a": 12.339, "b": 3.398, "c": 10.69, "beta": 90.2}, "sites": [["Lu", "4g", 0.1643, 0.0014, 0.4173], ["Lu", "4g", 0.3356, 0.466, 0.1669], ["Cu", "4g", 0.0502, 0.4906, 0.1308], ["Cu", "4g", 0.4475, 0.0967, 0.8863], ["O", "2a", 0, 0, 0], ["O", "2f", 0.5, 0.5746, 0.25], ["O", "4g", 0.0973, 0.4985, 0.3061], ["O", "4g", 0.1912, 0.4954, 0.0503], ["O", "4g", 0.3076, 0.0296, 0.7983], ["O", "4g", 0.4013, 0.0349, 0.5527]]}}, "structure": {"cell": {"a": 10.689, "b": 3.404, "c": 12.34}, "sites": [["Lu", "4a", 0.0423, 0.2177, 0], ["Lu", "4a", 0.208, 0.2172, 0.3287], ["Cu", "4a", 0.0112, 0.3434, 0.7173], ["Cu", "4a", 0.2383, 0.1519, 0.612], ["O", "4a", 0.0712, 0.2805, 0.5665], ["O", "4a", 0.0761, 0.7243, 0.3572], ["O", "4a", 0.1247, 0.3258, 0.1645], ["O", "4a", 0.1782, 0.2142, 0.7632], ["O", "4a", 0.1742, 0.7195, 0.9722]], "relaxed_in": "r²SCAN", "starting_structure": "a measured one from the Crystallography Open Database"}, "ground_state": {"method": "r²SCAN", "program": "dft", "energy_above_hull_meV_per_atom": 33, "magnetic_order": "antiferromagnetic"}, "notes_on_the_results": {"notes": ["The shifts of the crystal's sites run from the reference to the crystal, and are measured from the mean of the O atoms. The largest shift in any direction is 0.36 Å, of Cu.", "No switching field is given, since that needs a clear barrier, and a polarisation that is sizeable and grows steadily all along the path.", "The path has a gap at every point that was calculated.", "The remaining notes are on the crystal's structure and ground state.", "Without a U, the gap in r²SCAN of a compound with moments on an open d shell can be several times too narrow."]}, "run_times": {"this_property": ["r²SCAN relaxation, 2 runs (36 atoms, spin-polarised): 2.6 min (56 k-points, 2 steps) and 5.8 min (24 k-points, 7 steps) on 16 vCPUs (AMD EPYC).", "r²SCAN single point (36 atoms, 96 k-points, spin-polarised): 92 s on 16 vCPUs (AMD EPYC).", "r²SCAN single point with band energies, 2 runs (36 atoms, 96 k-points, spin-polarised): 3.4 min (bands at 112 k-points) and 3.5 min (bands at 20 k-points) on 16 vCPUs (AMD EPYC).", "r²SCAN single point with Berry-phase polarisation, 7 runs (36 atoms, 48 k-points, spin-polarised): 8.0 to 10 min each on 16 vCPUs (AMD EPYC), summing to 64 min.", "Together these used 21 vCPU-hours."]}}